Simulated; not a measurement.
{"formula": "SrVO3", "space_group": "P2_1/m", "property": "surface energy and band edges", "of": {"face": "(0 1 0)", "termination": "SrVO3, with SrVO3 at 2.00 Å beneath it as cut"}, "method": {"name": "r²SCAN+U (U = 1 eV on V) on a slab, with HSE06 for the band edges that are marked so", "program": "dft", "known_error": "Magnets with a gap are untested, and on ten faces of other crystals ionisation energies were on average 0.8 eV too low in r²SCAN and 0.4 eV off in HSE06, and up to 1.7 and 1.1 too low. No slab in those tests had a U."}, "notes": ["The slab was started in the crystal's magnetic order, and no other was tried at the face.", "The moments are sizes, for each element's outermost atoms, however deep those lie. Each is within a sphere whose radius is about 0.4 of its atom's shortest bond, so a change in that bond at the face changes the value by that alone.", "The cut breaks 10.6 Sr–O (2.50 to 2.59 Å) and 5.3 V–O (2.03 Å) bonds per nm², for the two new faces together.", "In the slab's middle, the orbitals that have a U started from the crystal's own filling. Near its faces they went on from a thinner slab's, which had started from that too. The free atoms were slightly shaken. The outer ions' other fillings weren't searched, and one may lie lower.", "The slab is bare and stoichiometric. A learned potential (PET-OMat) chose its cut and starting positions, from which r²SCAN+U relaxed it, with its middle held. A reconstruction may have been missed.", "The remaining notes are on the crystal's structure and ground state.", "r²SCAN+U can choose the wrong magnetic order, or give one to a crystal that really has none.", "A U can give moments to a compound with one d electron that really has none, as it does the metal SrVO₃, and VO₂, whose ions really pair."], "caution": "Some of these results are doubtful; see the notes after them.", "structure": {"cell": {"a": 5.842, "b": 4.006, "c": 6.907, "beta": 110.38}, "sites": [["Sr", "2e", 0.0145, 0.25, 0.2623], ["V", "2e", 0.4976, 0.25, 0.8392], ["O", "2e", 0.2082, 0.25, 0.6437], ["O", "2e", 0.5169, 0.25, 0.1178], ["O", "2e", 0.7943, 0.25, 0.8355]], "relaxed_in": "r²SCAN+U (U = 1 eV on V)", "starting_structure": "a calculated one from the Open Quantum Materials Database", "slab": {"atoms": 50, "thickness_A": 20.0, "surface_cell": {"a": 5.84, "b": 6.91, "gamma": 110.4}}}, "values": {"surface_energy_J_per_m2": 0.74, "ionisation_energy_eV": 3.7, "electron_affinity_eV": 2.58, "ionisation_energy_hse06_eV": 4.63, "electron_affinity_hse06_eV": 2.07, "gap_at_face_eV": 1.13, "tensile_surface_stress_averaged_over_directions_N_per_m": 0.6, "outer_atoms_move_out_from_slab_middle_A": {"Sr": -0.04, "V": -0.21, "O": {"least": -0.05, "greatest": 0.09}}, "moment_within_spheres_of_topmost_atoms_μB": {"V": 0.71}, "their_moment_within_spheres_in_the_crystal_μB": {"V": 0.75}}, "ground_state": {"method": "r²SCAN+U", "program": "dft", "energy_above_hull_meV_per_atom": 24, "magnetic_order": "ferromagnetic", "kind_of_order_is_decided_in_this_method": false}, "notes_on_the_results": {"notes": ["In HSE06 the crystal and the slab may have their open shells in different states, so its band edges are less sure.", "The remaining notes are on the crystal's structure and ground state.", "The crystal lies 24 meV per atom above another structure of this formula, one built by analogy with a form of CaVO₃, in space group Cmmm.", "Another structure of this formula, a measured one (COD 1512117) in space group Pm-3m, lies 12 meV per atom below the crystal.", "The magnetic order is undecided, since the lowest states are too close to rank with confidence.", "The gap depends on the order: in r²SCAN+U and on the same k-points, another state, with opposed spins and no net moment, has a gap that is 0.08 eV wider."]}, "run_times": {"this_property": ["The learned potential PET-OMat, first guess at the structure, which DFT may not use (10 atoms): 9 s on 4 vCPUs (AMD EPYC).", "The learned potential PET-OMat, screening and relaxations of candidate slabs, 3 runs (at most 96 atoms): from 52 s (1 face) to 4.1 min (13 faces) on 16 vCPUs (AMD EPYC), summing to 6.8 min.", "r²SCAN+U relaxation in a fixed cell, 9 runs (spin-polarised): from 17 s (10 atoms, 72 k-points, 6 steps) to 2.5 min (60 atoms, 9 k-points, cell with vacuum, 7 steps) on 16 vCPUs (AMD EPYC), summing to 7.8 min.", "r²SCAN+U single point, 4 runs (spin-polarised): from 9 s (10 atoms, 80 k-points) to 29 s (20 atoms, 9 k-points, cell with vacuum) on 4 vCPUs (AMD EPYC), summing to 57 s.", "r²SCAN+U single point, 8 runs (spin-polarised, cell with vacuum): from 16 s (30 atoms, 6 k-points) to 46 s (60 atoms, 9 k-points) on 16 vCPUs (AMD EPYC), summing to 4.0 min.", "r²SCAN+U single point with band energies, 3 runs (spin-polarised, cell with vacuum): from 80 s (30 atoms, 20 k-points, bands at 46 k-points) to 2.1 min (50 atoms, 12 k-points, bands at 29 k-points) on 16 vCPUs (AMD EPYC), summing to 5.4 min.", "r²SCAN+U single point with band energies (10 atoms, 48 k-points, bands at 1 k-point, spin-polarised): 7 s on 4 vCPUs (AMD EPYC).", "HSE06 single point with band energies (10 atoms, 48 k-points, bands at 3 k-points, spin-polarised): 39 s on 16 vCPUs (Intel Xeon).", "HSE06 single point, 3 runs (spin-polarised, cell with vacuum): from 9.2 min (20 atoms, 9 k-points) to 26 min (40 atoms, 4 k-points) on 16 vCPUs, summing to 51 min.", "Together these used 20 vCPU-hours.", "These runs were for 3 cuts of its faces together."]}}